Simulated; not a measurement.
{"formula": "Ag3AsS4", "space_group": "Pmn2_1", "property": "point defect", "of": {"defect": "interstitial S"}, "method": {"name": "r²SCAN supercell at one k-point, searched from several starting structures in PBEsol, corrected for its size, and set against HSE06's band edges", "program": "VASP 6.6.1, with our DFT code for the band edges and the permittivity, and pydefect 0.10.1 for the correction", "known_error": "This sort of defect wasn't checked systematically, but donors' levels deeper than 0.1 eV were 0.4 eV from measured ones on average, and anion vacancies' 0.6 eV; formation energies were 0.5 eV off for Schottky and Frenkel pairs, nearly all in halides, and a like calculation of neutral oxygen vacancies was 0.8 eV off."}, "notes": ["Charges from +2 to −2 were calculated, in a supercell of 48 atoms whose images lie 9.6 Å apart. There, at one mean-value k-point, away from Γ, VASP relaxed 16 defect structures with PBEsol, and then, with r²SCAN, the best at each charge that the defect held. A relaxation stops, often at its first step in the second functional, once it is predicted to gain under 4 meV more in the first or 8 meV in the second, and that gain is counted. One that runs out of steps may have up to 50 meV left. The size correction (after Kumagai and Oba) uses a static permittivity of 9.7 to 10.3 by axis.", "Each charge's spin was chosen in PBEsol, at a k-point that splits degenerate levels, so a higher one may be the true one. Only its likeliest places were calculated, so a lower one may have been missed. Only the nearest neighbours are listed, so longer bonds may be left out.", "The remaining notes are on the crystal's structure and ground state.", "r²SCAN puts Cu's and Ag's filled d levels too high, so such a compound's gap is typically 0.6 to 1.1 eV too narrow, and can close."], "caution": "Some of these results are doubtful; see the notes after them.", "structure": {"cell": {"a": 7.817, "b": 6.987, "c": 6.615}, "sites": [["Ag", "2a", 0, 0.1495, 0], ["Ag", "4b", 0.2327, 0.3096, 0.46], ["As", "2a", 0, 0.8143, 0.4792], ["S", "2a", 0, 0.1029, 0.6101], ["S", "2a", 0, 0.8132, 0.1485], ["S", "4b", 0.2294, 0.6592, 0.5839]], "relaxed_in": "r²SCAN", "starting_structure": "a measured one from the Crystallography Open Database"}, "values": {"stable_charges": null, "transition_levels": null, "formation_energy_with_fermi_level_at_valence_band_top_eV": null, "formation_energy_with_fermi_level_in_mid_gap_eV": null}, "ground_state": {"method": "r²SCAN", "program": "our DFT code", "energy_above_hull_meV_per_atom": 0, "magnetic_order": "none"}, "notes_on_the_results": {"notes": ["The band edges are HSE06's, by our DFT code, 1.6 eV apart. Aligned by the mean electrostatic potential, HSE06's valence-band top lies 0.47 eV below r²SCAN's, and its conduction-band bottom 0.25 eV above r²SCAN's, whose gap is 0.84 eV with the supercell's settings. Unless it is said below, a deep level stays put while those edges move, so its depth changes by that edge's shift.", "The defect's levels aren't settled, since at a charge of −2 the whole cell rearranged. Started from the same rearrangement, the perfect supercell gains nothing that matters in PBEsol, so the rearrangement is the defect's own, and reaches too far for this cell.", "The study goes on without counting those runs of the defect, so none of the numbers below is settled. That leaves no calculated state at a charge of −2, though one there may be stable. It may lie far lower, so any formation energy below may be far too high, and any charge beyond those that were calculated is a guess. As the Fermi level rises through the gap, the defect's charge goes from +2 to +1, then 0. (+2/+1) lies 0.08 eV above the valence-band top and 1.49 eV below the conduction-band bottom. (+1/0) lies 0.53 eV above the valence-band top and 1.04 eV below the conduction-band bottom. But one of the defect's orbitals is on the border between those that move with their band edge and those that don't, which leaves its level (+2/+1) unsettled.", "At a charge of 0, it has 1 S at 2.01 Å, and one S atom has moved 1.0 Å away from it. At a charge of +1, with one unpaired electron and 45% of the atoms' spin on two S, it has 1 S at 1.97 Å, and one S atom has moved 0.9 Å away from it. At a charge of +2, it has 1 S at 1.96 Å, and one S atom has moved 0.7 Å away from it.", "Formation energy, not settled: 0.95 eV with the Fermi level in mid-gap (0.34 eV at the valence-band top and 0.95 eV at the conduction-band bottom), under the conditions of growth that favour the defect most, with a chemical potential, counted from the element at 0 K, of 0.00 eV for S, in equilibrium with elemental S. Under the conditions that favour it least, it costs 0.02 eV more.", "At a charge of +1 the defect can capture an electron from the conduction-band bottom, which frees 1.04 eV. Its luminescence isn't settled, since its levels aren't, so these numbers are only for information. The atoms then move, by 6.1 amu^½ Å in mass-weighted distance, and give 0.18 eV to phonons, so the emission peaks at 0.86 eV. Of that relaxation, 0.06 eV is the correction for the cell's size, mostly for the ions' polarisation beyond it. The motion and its forces are only those within the cell. By the forces that set off that motion, the phonons' mean energy is 34 meV, and so the Huang–Rhys factor is 5.2. That makes the band 0.18 eV wide at half its height in the cold, and 0.24 eV at 300 K. The two states' parabolas cross 1.1 eV up, which is the classical barrier to capture without light. Any error in HSE06's gap passes into these energies.", "That near the valence-band top, and at so high a charge, (+2/+1) may not lie in the gap at all, given the error of the correction for the cell's size.", "These further numbers aren't settled. A state at a charge of −2 isn't counted, since the whole cell rearranged. If it is counted, then by r²SCAN's own states, at +2, +1, 0, −1 and −2, (0/−2) lies 0.02 eV below the conduction-band bottom."]}, "run_times": {"this_property": ["Our DFT code, r²SCAN single point (16 atoms, 36 k-points): 10 s on 4 vCPUs (AMD EPYC).", "Our DFT code, HSE06 single point with band energies (16 atoms, 54 k-points, bands at 2 k-points): 3.8 min on 16 vCPUs (AMD EPYC).", "Our DFT code, r²SCAN single point with band energies (16 atoms, 54 k-points, bands at 4 k-points): 17 s on 4 vCPUs (AMD EPYC).", "Our DFT code, r²SCAN DFPT Γ-point phonons, permittivity and Born charges with their ground state (16 atoms, 72 k-points, 294-point k-mesh for the density and further k-points of its own for the field's response): 5.4 min on 16 vCPUs (AMD EPYC).", "pydefect, finite-size charge corrections, 16 runs: 2 to 3 s each on 4 vCPUs (AMD EPYC), summing to 39 s.", "Its runs, timed or not, include those on the perfect crystal, and any on an element, but not those behind its hull of competing phases."]}}